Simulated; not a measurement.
{"formula": "Nb2CAs", "space_group": "P6_3/mmc", "property": "sound speeds, the Debye temperature, and rough estimates of the thermal conductivity", "method": {"name": "Christoffel's equation for sound, starting from the crystal as relaxed in LDA", "program": "dft", "run_in": "LDA", "by_quantity": ["Debye temperature, longitudinal speed of sound, transverse speed of sound: LDA, from the elastic constants"], "in_general": "The elastic constants, from strained cells in the ground state's own method, give the speeds and the Debye temperature. Cahill's model gives the conductivity of a glass, and Slack's formula a rough one for the crystal, with no scattering calculated and the anharmonicity guessed from Poisson's ratio. In our test on 51 measured crystals, with r²SCAN's elastic constants, Slack's was typically off by a factor of 2.6, either way. The ground state's own program gives the stresses. Our own scripts fit the elastic constants to them, and apply the published formulas."}, "values": {"longitudinal_sound_speed_of_a_polycrystal_in_km/s": 7.07, "shear_sound_speed_of_a_polycrystal_in_km/s": 4.03, "Debye_mean_of_the_sound_speeds_in_km/s": 4.44, "highest_sound_speed_in_any_direction_in_km/s": 7.54, "lowest_sound_speed_in_any_direction_in_km/s": 3.31, "acoustic_impedance_of_a_polycrystal_in_MRayl": 58.1, "Debye_temperature_from_the_elastic_constants_in_K": 551, "least_lattice_thermal_conductivity_at_300_K_by_Cahill's_model_in_W/(m_K)": 1.19, "lattice_thermal_conductivity_at_300_K_by_Slack's_formula_in_W/(m_K)": null}, "structure": {"cell": {"a": 3.282, "c": 11.828}, "sites": [["Nb", "4f", "1/3", "2/3", 0.5946], ["C", "2a", 0, 0, 0], ["As", "2c", "1/3", "2/3", 0.25]], "relaxed_in": "LDA", "starting_structure": "a calculated one from the Materials Project"}, "notes_on_the_results": {"notes": ["Sound, from the elastic constants by the DFT code's LDA: in a polycrystal 7.07 km/s lengthwise and 4.03 in shear, from a bulk modulus of 233 GPa, a shear modulus of 133 GPa and a density of 8.21 g/cm³. Its acoustic impedance is 58.1 MRayl.", "The three waves' speeds in km/s are 6.70, 4.80 and 3.86 along a; 6.70, 4.80 and 4.80 along c. Over all directions they range from 3.31 to 7.54.", "Debye temperature: 551 K, from a mean speed of 4.44 km/s, which is over the single crystal's directions and weights the slowest waves most.", "Cahill's model gives 1.19 W/(m K) at 300 K for the conductivity that its lattice would have as a glass, which is roughly the least that it could have.", "In LDA it is a metal, whose electrons carry and scatter heat, so Slack's estimate is left out."]}, "run_times": {"this_calculation": ["LDA relaxation in a fixed cell for the elastic constants, 4 runs (8 atoms, 2,646 k-points): from 16 s (3 steps) to 66 s (4 steps) on 16 vCPUs, summing to 2.4 min."]}}